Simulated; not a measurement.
{"step": "Si2H6* + F* → SiH3SiH2* + HF*", "face": "PtSi(011)", "about": "Part of a network of reactions for the thermal atomic layer deposition of PtSi on itself. The slab was cut from the crystal at rev-vdW-DF2's lattice (a = 5.657, b = 3.626, c = 5.967 Å), and is 8.2 Å thick, with its lowest 50% of atoms held and Si outermost. In rev-vdW-DF2 it had the lowest surface energy of 37 endings of 9 low-index faces that aren't polar, each in its smallest cell, at chemical potentials midway between those of the film's equilibria with its two neighbouring solids. In rev-vdW-DF2's tests of this slab with Cl, CO and an adatom, a finer k-mesh than the energies' moved an energy of adsorption by up to 0.02 eV (1.4%), and more held layers by 0.11 eV (9.7%), where the percentages are of those energies' mean size.", "method": "Plane-wave PAW DFT in our DFT code. rev-vdW-DF2 made the structures and vibrations, from starts that learned potentials proposed, and r²SCAN+rVV10, optB88-vdW and RPBE are single points on those structures. optB88-vdW is close kin to rev-vdW-DF2, so their agreement shows little, and RPBE has no dispersion, so it binds large fragments too weakly. A star marks what is adsorbed. Each fragment is alone in its cell on a clean face, where a film that grows is crowded and rough. Energies are electronic, with no zero-point energy unless they say so. The slab is Pt48Si48, with its lowest 48 atoms held, in a cell of 1.58 nm² by 27.5 Å, with a dipole correction. Its k-mesh is 2×2 shifted for structures and 2×2 shifted for energies, which are extrapolated from a Gaussian smearing of 0.2 eV. Each energy had a search for lower electronic states. rev-vdW-DF2's also tested for a magnet, and the other methods have spin only where it found one. Wavenumbers are with the slab held still, so by the reduced mass the stretch of a bond to one of its atoms is too low, by up to about half where that atom is much the lighter. Reactants and products are each at their lowest found, and apart, from runs that aren't among those timed here. For a metal complex that any cycle doses, a whole silane, H2, O2, O3 and N2O, that is only among the forms in which it lands from the gas. Atoms count as bonded within 1.22 times the sum of their covalent radii plus 0.1 Å, and hollows of different stacking aren't told apart.", "search": "The learned potential PET-MAD began 36 scans and 80 guesses with the bonds half made, and refined the lowest, which it also tried at 24 other places. Another learned potential climbed from 32 copies of the lowest tops. DFT tried 3 of the lowest paths, and a lower one may exist. Moves between sites and conformers are taken to be faster than the step. One calculator jumped between all these structures, which is the likely cause of any warning on its trajectory's energy.", "known_errors": ["Against 15 barriers of small molecules on Ru, Rh, Ir and NiAl, derived from measurements (three are those of functionals that match molecular beams, one of them RPBE), the mean absolute error was 0.41 eV (46% of the mean size) in rev-vdW-DF2, 0.50 (55%) in r²SCAN+rVV10, 0.35 (39%) in optB88-vdW and 0.16 (18%) in RPBE. On average rev-vdW-DF2 put the 7 from the gas 0.56 eV (77%) too low, the 5 splittings on the surface 0.29 eV (31%) too low and the 3 recombinations 0.28 eV (22%) too high. In rev-vdW-DF2, 29 differences between them of over 0.2 eV (0.87 on average) were 58% off, and 86% had the right sign. So rev-vdW-DF2 missed our pass mark (0.2 eV and 25%, with differences under 50% off and 85% right in sign). RPBE met it. Trends between faces are barely tested. No measured case had a halogen, a precursor or a large ligand, or was on Mo or a silicide.", "A random 162 steps were searched again on PET-MAD alone, about three times as hard and from another seed. In rev-vdW-DF2 its top was over 0.1 eV lower (about 14% of a typical barrier) in 24, and that much higher in 11. Only 10 of the lower ones were converged saddles that lead to the products, and those were at most 0.5 eV lower.", "As a test of the program alone, VASP made r²SCAN+rVV10 single points on the same structures for 1099 steps of smaller fragments without spin. Its barriers differed from our DFT code's by a mean 0.004 eV (0.6% of their mean size), and by at most 0.03."], "outcome": "On the lowest proposed path DFT couldn't converge this step's saddle, so the barrier is only an estimate, which may be too high or too low. The top is no stationary point: DFT relaxed it with its reacting coordinates held where PET-MAD's path was highest, and with springs on any other bond within the adsorbate that was about to part. ", "reaction_energy_eV": {"rev-vdW-DF2": 0.81, "r²SCAN+rVV10": 0.88, "optB88-vdW": 0.9, "RPBE": 0.8, "range": "0.10 eV, 12% of their mean size (0.09 eV without RPBE)", "signs": "agree"}, "in_rev-vdW-DF2": {"apart": {"Si2H6*": "no bond to the slab", "F*": "F to 1 Si", "HF*": "no bond to the slab", "SiH3SiH2*": "Si to 1 Si"}, "at_the_top": {"bonds_to_the_slab_Å": {"Si5–Si(s)": [2.35], "H6–Pt(s)": [1.82], "F9–Si(s)": [1.75]}, "own_bonds_Å": {"Si1–H2": 1.49, "Si1–H3": 1.5, "Si1–H4": 1.5, "Si1–Si5": 2.36, "Si5–H7": 1.5, "Si5–H8": 1.5}, "bader_charge_e": -0.4, "bader_charges_e": {"Si1": 1.98, "H2": -0.64, "H3": -0.64, "H4": -0.65, "Si5": 1.37, "H6": 0.25, "H7": -0.63, "H8": -0.63, "F9": -0.8}, "work_function_eV": {"clean": 5.07, "with_it": 4.97}, "d_band_centre_of_the_bonded_atoms_when_clean_eV": -3.52, "largest_move_of_a_slab_atom_Å": 0.16, "wavenumbers_cm-1": "598i 44 47 68 89 107 141 271 282 341 348 409 478 493 635 640 669 838 883 906 909 1101 2118 2139 2139 2151 2160", "structure_Å": "Si1 0.00 0.00 2.95; H2 -0.35 -1.30 2.31; H3 0.03 -0.18 4.43; H4 1.35 0.42 2.47; Si5 -1.55 1.67 2.33; H6 -3.57 -0.35 0.79; H7 -1.01 3.01 2.73; H8 -2.90 1.47 2.95; F9 -3.09 -1.32 1.49; Si(s) -1.62 1.57 -0.01; Pt(s) -3.61 0.34 -0.89; Si(s) -2.77 -1.83 -0.16"}}, "notes": ["Si2H6* is taken as it lands from the gas, with no full bond from its Si to the slab. A form with one may be much lower, and may be the one in which it lands on another face."], "run_times": ["a search for a fragment's poses with the learned potential PET-MAD (104 atoms): 205 s on 16 vCPUs (AMD EPYC).", "a search for a step's saddles with the learned potential PET-MAD (105 atoms): 5,308 s on 16 vCPUs (Intel Xeon).", "rev-vdW-DF2 search for a saddle and its ends in our DFT code, with the learned potential PET-MAD choosing the steps, 2 runs (105 atoms): 525 to 4,498 s each on 16 vCPUs (AMD EPYC).", "rev-vdW-DF2 relaxation of a slab in our DFT code (96 atoms): 43 s on 16 vCPUs (AMD EPYC).", "rev-vdW-DF2 single point on a slab in our DFT code, with a search for lower electronic states, 3 runs (96 to 105 atoms): 36 to 480 s each on 16 vCPUs (AMD EPYC, Intel Xeon).", "r²SCAN+rVV10 single point on a slab in our DFT code, with a search for lower electronic states, 2 runs (96 to 105 atoms): 139 to 276 s each on 16 vCPUs (AMD EPYC, Intel Xeon).", "optB88-vdW single point on a slab in our DFT code, with a search for lower electronic states, 2 runs (96 to 105 atoms): 39 to 43 s each on 16 vCPUs (AMD EPYC).", "RPBE single point on a slab in our DFT code, with a search for lower electronic states, 2 runs (96 to 105 atoms): 25 to 58 s each on 16 vCPUs (AMD EPYC, Intel Xeon).", "searches for saddles and their ends with a learned potential, and not DFT (105 atoms): 17 s on one shared H100.", "rev-vdW-DF2 force constants of an adsorbate by finite differences in our DFT code, 2 runs (105 atoms): 577 to 586 s each on 16 vCPUs (AMD EPYC)."]}